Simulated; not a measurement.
{"series": "A free film of monoclinic (P2₁/c) Hf0.5Zr0.5O2 with (100) faces, 6 layers of cations thick, at its crystal's own lattice, with n × (O replaced by 2 F) on each face of the cell", "what_changes": "the number n", "about": "These values are gathered from the members' own records, and the series may have further members that aren't given here. A pair of members is compared in the methods that have both. The methods disagree on it if two put it in opposite orders, each by more than any stated margin, and it's otherwise too close to tell if one is within that margin. Signs are counted likewise. A percentage is null where the mean size is within the margin. Agreement between methods doesn't show that they're right.", "quantities": [{"quantity": "the mean surface energy of its two faces, against free HF and H2O at 0 K, in J/m²", "methods_and_checks": ["Single points, in VASP unless another code is named, on r²SCAN+rVV10 structures that the learned potential PET-MAD searched, at 0 K with static nuclei. One-shot HSE06 is HSE06's energy and levels on r²SCAN+rVV10's orbitals, without self-consistency. It hasn't been checked against measurements. A search with twice the effort, from another seed, found a lower form, by over 0.02 J/m², in 3 of 34 films with an ending or moved ions that keep their phase. The largest gain was 0.09 J/m², or 8% of their mean surface energy. The records give the forms so found, but a film with no such start may have missed as much."], "members": [{"member": "n = 1", "r²SCAN+rVV10": 0.556, "r²SCAN": 0.362, "PBEsol": 0.381, "LDA": 0.471, "one-shot HSE06": 0.349, "HSE06": 0.343}, {"member": "n = 2", "note": "It lies on another cut of the crystal than the one that breaks the fewest bonds, on which it ended higher or left its phase. Like films may lie on either cut, and a difference between them can be mainly due to that. The bare film that its change counts from lies on another cut of the crystal, so that change includes rearranging the film from one cut to the other.", "r²SCAN+rVV10": -1.327, "r²SCAN": -1.471, "PBEsol": -1.231, "LDA": -1.371, "one-shot HSE06": -1.344, "HSE06": -1.348}], "agreement": {"margin": 0.02, "all methods": {"on_each_member's_sign": {"agree": 2, "disagree": 0}, "on_each_pair's_order": {"agree": 1, "disagree": 0}}, "r²SCAN against r²SCAN+rVV10": {"on_each_member's_sign": {"agree": 2, "disagree": 0}, "on_each_pair's_order": {"agree": 1, "disagree": 0}, "mean_difference": -0.169, "mean_absolute_difference_as_percent_of_the_mean_size": 18.0, "mean_absolute_difference_in_changes_between_members_as_percent_of_their_mean_size": 2.7}, "PBEsol against r²SCAN+rVV10": {"on_each_member's_sign": {"agree": 2, "disagree": 0}, "on_each_pair's_order": {"agree": 1, "disagree": 0}, "mean_difference": -0.0395, "mean_absolute_difference_as_percent_of_the_mean_size": 14.4, "mean_absolute_difference_in_changes_between_members_as_percent_of_their_mean_size": 14.4}, "LDA against r²SCAN+rVV10": {"on_each_member's_sign": {"agree": 2, "disagree": 0}, "on_each_pair's_order": {"agree": 1, "disagree": 0}, "mean_difference": -0.0645, "mean_absolute_difference_as_percent_of_the_mean_size": 6.9, "mean_absolute_difference_in_changes_between_members_as_percent_of_their_mean_size": 2.2}, "one-shot HSE06 against r²SCAN+rVV10": {"on_each_member's_sign": {"agree": 2, "disagree": 0}, "on_each_pair's_order": {"agree": 1, "disagree": 0}, "mean_difference": -0.112, "mean_absolute_difference_as_percent_of_the_mean_size": 11.9, "mean_absolute_difference_in_changes_between_members_as_percent_of_their_mean_size": 10.1}, "HSE06 against r²SCAN+rVV10": {"on_each_member's_sign": {"agree": 2, "disagree": 0}, "on_each_pair's_order": {"agree": 1, "disagree": 0}, "mean_difference": -0.117, "mean_absolute_difference_as_percent_of_the_mean_size": 12.4, "mean_absolute_difference_in_changes_between_members_as_percent_of_their_mean_size": 10.2}}}, {"quantity": "the film's energy over the compound's usual crystal, against free HF and H2O at 0 K, in meV per cation", "methods_and_checks": ["Single points, in VASP unless another code is named, on r²SCAN+rVV10 structures that the learned potential PET-MAD searched, at 0 K with static nuclei. One-shot HSE06 is HSE06's energy and levels on r²SCAN+rVV10's orbitals, without self-consistency. It hasn't been checked against measurements. A search with twice the effort, from another seed, found a lower form, by over 0.02 J/m², in 3 of 34 films with an ending or moved ions that keep their phase. The largest gain was 0.09 J/m², or 8% of their mean surface energy. The records give the forms so found, but a film with no such start may have missed as much."], "members": [{"member": "n = 1", "r²SCAN+rVV10": 158.7, "r²SCAN": 103.3, "PBEsol": 108.8, "LDA": 134.4, "one-shot HSE06": 99.5, "HSE06": 97.9}, {"member": "n = 2", "note": "It lies on another cut of the crystal than the one that breaks the fewest bonds, on which it ended higher or left its phase. Like films may lie on either cut, and a difference between them can be mainly due to that. The bare film that its change counts from lies on another cut of the crystal, so that change includes rearranging the film from one cut to the other.", "r²SCAN+rVV10": -378.8, "r²SCAN": -420.0, "PBEsol": -351.5, "LDA": -391.3, "one-shot HSE06": -383.6, "HSE06": -384.8}], "agreement": {"margin": 3.0, "all methods": {"on_each_member's_sign": {"agree": 2, "disagree": 0}, "on_each_pair's_order": {"agree": 1, "disagree": 0}}, "r²SCAN against r²SCAN+rVV10": {"on_each_member's_sign": {"agree": 2, "disagree": 0}, "on_each_pair's_order": {"agree": 1, "disagree": 0}, "mean_difference": -48.3, "mean_absolute_difference_as_percent_of_the_mean_size": 18.0, "mean_absolute_difference_in_changes_between_members_as_percent_of_their_mean_size": 2.6}, "PBEsol against r²SCAN+rVV10": {"on_each_member's_sign": {"agree": 2, "disagree": 0}, "on_each_pair's_order": {"agree": 1, "disagree": 0}, "mean_difference": -11.3, "mean_absolute_difference_as_percent_of_the_mean_size": 14.4, "mean_absolute_difference_in_changes_between_members_as_percent_of_their_mean_size": 14.4}, "LDA against r²SCAN+rVV10": {"on_each_member's_sign": {"agree": 2, "disagree": 0}, "on_each_pair's_order": {"agree": 1, "disagree": 0}, "mean_difference": -18.4, "mean_absolute_difference_as_percent_of_the_mean_size": 6.8, "mean_absolute_difference_in_changes_between_members_as_percent_of_their_mean_size": 2.2}, "one-shot HSE06 against r²SCAN+rVV10": {"on_each_member's_sign": {"agree": 2, "disagree": 0}, "on_each_pair's_order": {"agree": 1, "disagree": 0}, "mean_difference": -32.0, "mean_absolute_difference_as_percent_of_the_mean_size": 11.9, "mean_absolute_difference_in_changes_between_members_as_percent_of_their_mean_size": 10.1}, "HSE06 against r²SCAN+rVV10": {"on_each_member's_sign": {"agree": 2, "disagree": 0}, "on_each_pair's_order": {"agree": 1, "disagree": 0}, "mean_difference": -33.4, "mean_absolute_difference_as_percent_of_the_mean_size": 12.4, "mean_absolute_difference_in_changes_between_members_as_percent_of_their_mean_size": 10.2}}}, {"quantity": "the film's gap, in eV", "methods_and_checks": ["Single points, in VASP unless another code is named, on r²SCAN+rVV10 structures that the learned potential PET-MAD searched, at 0 K with static nuclei. One-shot HSE06 is HSE06's energy and levels on r²SCAN+rVV10's orbitals, without self-consistency. The crystals' ionisation energies in HSE06, one-shot or self-consistent, against 9 from photoemission on oxides and GaN: 7% off on average (our mark is 10%), and 3 are too large in size; the changes between them are 71% off (mark 50%), and 24 of 27 go the right way. This missed our marks. A search with twice the effort, from another seed, found a lower form, by over 0.02 J/m², in 3 of 34 films with an ending or moved ions that keep their phase. The largest gain was 0.09 J/m², or 8% of their mean surface energy. The records give the forms so found, but a film with no such start may have missed as much. One-shot gaps are wider than self-consistent ones by 10% in TiO2, 32% in CeO2, and within 5% of them in our other compounds that had both."], "members": [{"member": "n = 1", "r²SCAN+rVV10": 4.41, "one-shot HSE06": 5.61, "HSE06": 5.51}, {"member": "n = 2", "note": "It lies on another cut of the crystal than the one that breaks the fewest bonds, on which it ended higher or left its phase. Like films may lie on either cut, and a difference between them can be mainly due to that. The bare film that its change counts from lies on another cut of the crystal, so that change includes rearranging the film from one cut to the other.", "r²SCAN+rVV10": 4.35, "one-shot HSE06": 5.56, "HSE06": 5.46}], "agreement": {"margin": 0.05, "all methods": {"on_each_member's_sign": {"agree": 2, "disagree": 0}, "on_each_pair's_order": {"agree": 0, "disagree": 0, "too_close_to_tell": 1}}, "one-shot HSE06 against r²SCAN+rVV10": {"on_each_member's_sign": {"agree": 2, "disagree": 0}, "on_each_pair's_order": {"agree": 0, "disagree": 0, "too_close_to_tell": 1}, "mean_difference": 1.21, "mean_absolute_difference_as_percent_of_the_mean_size": 27.5, "mean_absolute_difference_in_changes_between_members_as_percent_of_their_mean_size": 16.7}, "HSE06 against r²SCAN+rVV10": {"on_each_member's_sign": {"agree": 2, "disagree": 0}, "on_each_pair's_order": {"agree": 0, "disagree": 0, "too_close_to_tell": 1}, "mean_difference": 1.1, "mean_absolute_difference_as_percent_of_the_mean_size": 25.2, "mean_absolute_difference_in_changes_between_members_as_percent_of_their_mean_size": 16.7}}}, {"quantity": "the crystal's ionisation energy through the film's faces, as their mean, in eV", "methods_and_checks": ["Single points, in VASP unless another code is named, on r²SCAN+rVV10 structures that the learned potential PET-MAD searched, at 0 K with static nuclei. One-shot HSE06 is HSE06's energy and levels on r²SCAN+rVV10's orbitals, without self-consistency. The crystals' ionisation energies in HSE06, one-shot or self-consistent, against 9 from photoemission on oxides and GaN: 7% off on average (our mark is 10%), and 3 are too large in size; the changes between them are 71% off (mark 50%), and 24 of 27 go the right way. This missed our marks. A search with twice the effort, from another seed, found a lower form, by over 0.02 J/m², in 3 of 34 films with an ending or moved ions that keep their phase. The largest gain was 0.09 J/m², or 8% of their mean surface energy. The records give the forms so found, but a film with no such start may have missed as much. One-shot gaps are wider than self-consistent ones by 10% in TiO2, 32% in CeO2, and within 5% of them in our other compounds that had both."], "members": [{"member": "n = 1", "r²SCAN+rVV10": 9.03, "one-shot HSE06": 9.77, "HSE06": 9.86}, {"member": "n = 2", "note": "It lies on another cut of the crystal than the one that breaks the fewest bonds, on which it ended higher or left its phase. Like films may lie on either cut, and a difference between them can be mainly due to that. The bare film that its change counts from lies on another cut of the crystal, so that change includes rearranging the film from one cut to the other.", "r²SCAN+rVV10": 7.92, "one-shot HSE06": 8.65, "HSE06": 8.69}], "agreement": {"margin": 0.05, "all methods": {"on_each_member's_sign": {"agree": 2, "disagree": 0}, "on_each_pair's_order": {"agree": 1, "disagree": 0}}, "one-shot HSE06 against r²SCAN+rVV10": {"on_each_member's_sign": {"agree": 2, "disagree": 0}, "on_each_pair's_order": {"agree": 1, "disagree": 0}, "mean_difference": 0.735, "mean_absolute_difference_as_percent_of_the_mean_size": 8.7, "mean_absolute_difference_in_changes_between_members_as_percent_of_their_mean_size": 0.9}, "HSE06 against r²SCAN+rVV10": {"on_each_member's_sign": {"agree": 2, "disagree": 0}, "on_each_pair's_order": {"agree": 1, "disagree": 0}, "mean_difference": 0.8, "mean_absolute_difference_as_percent_of_the_mean_size": 9.4, "mean_absolute_difference_in_changes_between_members_as_percent_of_their_mean_size": 5.4}}}, {"quantity": "the energy of the change from the bare film, against free HF and H2O at 0 K, in eV for each (O replaced by 2 F)", "methods_and_checks": ["Single points, in VASP unless another code is named, on r²SCAN+rVV10 structures that the learned potential PET-MAD searched, at 0 K with static nuclei. One-shot HSE06 is HSE06's energy and levels on r²SCAN+rVV10's orbitals, without self-consistency. It hasn't been checked against measurements. A search with twice the effort, from another seed, found a lower form, by over 0.02 J/m², in 3 of 34 films with an ending or moved ions that keep their phase. The largest gain was 0.09 J/m², or 8% of their mean surface energy. The records give the forms so found, but a film with no such start may have missed as much."], "members": [{"member": "n = 1", "r²SCAN+rVV10": -2.583, "r²SCAN": -2.524, "PBEsol": -2.253, "LDA": -2.478, "one-shot HSE06": -2.345, "HSE06": -2.349}, {"member": "n = 2", "note": "It lies on another cut of the crystal than the one that breaks the fewest bonds, on which it ended higher or left its phase. Like films may lie on either cut, and a difference between them can be mainly due to that. The bare film that its change counts from lies on another cut of the crystal, so that change includes rearranging the film from one cut to the other.", "r²SCAN+rVV10": -2.904, "r²SCAN": -2.832, "PBEsol": -2.508, "LDA": -2.816, "one-shot HSE06": -2.622, "HSE06": -2.623}], "agreement": {"margin": 0.03, "all methods": {"on_each_member's_sign": {"agree": 2, "disagree": 0}, "on_each_pair's_order": {"agree": 1, "disagree": 0}}, "r²SCAN against r²SCAN+rVV10": {"on_each_member's_sign": {"agree": 2, "disagree": 0}, "on_each_pair's_order": {"agree": 1, "disagree": 0}, "mean_difference": 0.0655, "mean_absolute_difference_as_percent_of_the_mean_size": 2.4, "mean_absolute_difference_in_changes_between_members_as_percent_of_their_mean_size": 4.0}, "PBEsol against r²SCAN+rVV10": {"on_each_member's_sign": {"agree": 2, "disagree": 0}, "on_each_pair's_order": {"agree": 1, "disagree": 0}, "mean_difference": 0.363, "mean_absolute_difference_as_percent_of_the_mean_size": 13.2, "mean_absolute_difference_in_changes_between_members_as_percent_of_their_mean_size": 20.6}, "LDA against r²SCAN+rVV10": {"on_each_member's_sign": {"agree": 2, "disagree": 0}, "on_each_pair's_order": {"agree": 1, "disagree": 0}, "mean_difference": 0.0965, "mean_absolute_difference_as_percent_of_the_mean_size": 3.5, "mean_absolute_difference_in_changes_between_members_as_percent_of_their_mean_size": 5.3}, "one-shot HSE06 against r²SCAN+rVV10": {"on_each_member's_sign": {"agree": 2, "disagree": 0}, "on_each_pair's_order": {"agree": 1, "disagree": 0}, "mean_difference": 0.26, "mean_absolute_difference_as_percent_of_the_mean_size": 9.5, "mean_absolute_difference_in_changes_between_members_as_percent_of_their_mean_size": 13.7}, "HSE06 against r²SCAN+rVV10": {"on_each_member's_sign": {"agree": 2, "disagree": 0}, "on_each_pair's_order": {"agree": 1, "disagree": 0}, "mean_difference": 0.257, "mean_absolute_difference_as_percent_of_the_mean_size": 9.4, "mean_absolute_difference_in_changes_between_members_as_percent_of_their_mean_size": 14.6}}}, {"quantity": "the mean surface stress, in N/m", "methods_and_checks": ["Single points, in VASP unless another code is named, on r²SCAN+rVV10 structures that the learned potential PET-MAD searched, at 0 K with static nuclei. One-shot HSE06 is HSE06's energy and levels on r²SCAN+rVV10's orbitals, without self-consistency. It hasn't been checked against measurements. A search with twice the effort, from another seed, found a lower form, by over 0.02 J/m², in 3 of 34 films with an ending or moved ions that keep their phase. The largest gain was 0.09 J/m², or 8% of their mean surface energy. The records give the forms so found, but a film with no such start may have missed as much."], "members": [{"member": "n = 1", "r²SCAN+rVV10": 0.52}, {"member": "n = 2", "note": "It lies on another cut of the crystal than the one that breaks the fewest bonds, on which it ended higher or left its phase. Like films may lie on either cut, and a difference between them can be mainly due to that. The bare film that its change counts from lies on another cut of the crystal, so that change includes rearranging the film from one cut to the other.", "r²SCAN+rVV10": 0.64}]}]}